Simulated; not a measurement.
{"formula": "Na2BaMn(PO4)2", "space_group": "P-3m1", "property": "electric field gradients and quadrupole couplings", "method": {"name": "r²SCAN+U (U = 1.7 eV on Mn)", "program": "dft", "known_error": "In our tests on 74 crystals, none a known magnet or with a U, 83 quadrupole couplings lay typically 10% from the measured ones, but small ones can be far off, and in four salts with nearly degenerate d orbitals Fe's Mössbauer splittings were mostly 1.6 to 3 times too large."}, "notes": ["The gradients are for atoms at rest. Vzz is the tensor's principal value of largest size. A coupling is the size of eQVzz/h, for the isotope's tabulated quadrupole moment Q (Stone, IAEA, INDC(NDS)-0833, 2021). A site's number counts its element's sites in the structure's order.", "The gradients are those of the magnetic state, whose order, uneven filling of the orbitals or slight distortion can give a site a gradient or an asymmetry that the structure's symmetry forbids. Where it makes a site's atoms differ, the largest is given. An NQR line leaves out the hyperfine field of that order, which would split it.", "The remaining notes are on the crystal's structure and ground state.", "In our tests on oxides of divalent Mn or Ni, the gap in r²SCAN with a U was mostly too narrow, by up to 1.8 eV.", "r²SCAN+U can choose the wrong magnetic order, or give one to a crystal that really has none."], "values": {"sites": {"Na": {"Vzz_1e21_V_per_m2": -0.23, "asymmetry": 0.0, "Vzz_axis": "along c (towards a neighbouring O)", "isotope": "23Na", "quadrupole_coupling_size_MHz": 0.571, "highest_NQR_line_MHz": 0.285}, "Ba": {"Vzz_1e21_V_per_m2": -13.1, "asymmetry": 0.0, "isotope": "137Ba", "quadrupole_coupling_size_MHz": 75.0, "highest_NQR_line_MHz": 37.5}, "Mn": {"Vzz_1e21_V_per_m2": -0.5, "asymmetry": 0.0, "isotope": "55Mn", "quadrupole_coupling_size_MHz": 3.95, "highest_NQR_line_MHz": 1.19}, "P": {"Vzz_1e21_V_per_m2": -1.85, "asymmetry": 0.0}, "O1": {"Vzz_1e21_V_per_m2": 8.3, "asymmetry": 0.0, "isotope": "17O", "quadrupole_coupling_size_MHz": 5.14, "highest_NQR_line_MHz": 1.54}, "O2": {"Vzz_1e21_V_per_m2": 8.79, "asymmetry": 0.03, "isotope": "17O", "quadrupole_coupling_size_MHz": 5.44, "highest_NQR_line_MHz": 1.63}}}, "structure": {"cell": {"a": 5.415, "c": 7.047}, "sites": [["Na", "2d", "1/3", "2/3", 0.3164], ["Ba", "1a", 0, 0, 0], ["Mn", "1b", 0, 0, 0.5], ["P", "2d", "1/3", "2/3", 0.7681], ["O", "2d", "1/3", "2/3", 0.9846], ["O", "6i", 0.1794, 0.8206, 0.6898]], "relaxed_in": "r²SCAN+U (U = 1.7 eV on Mn)", "starting_structure": "a calculated one from the Open Quantum Materials Database"}, "ground_state": {"method": "r²SCAN+U", "program": "dft", "energy_above_hull_meV_per_atom": 2, "magnetic_order": "antiferromagnetic"}, "run_times": {"this_property": ["r²SCAN+U single point with electric field gradients (28 atoms, 144 k-points, spin-polarised): 24 s on 16 vCPUs (AMD EPYC)."]}}